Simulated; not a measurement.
{"about": "The threshold displacement energy is the least kinetic energy that one atom of a crystal has to be given for a defect to be left behind. It decides which ions and electrons damage the crystal in plasma etching, ion implantation and electron microscopy, and it depends strongly on the direction of the kick.", "case": "W, bonded to 6 Se, in WSe2 (2H structure), kicked in one direction (about 3° off [0 0 0 1], 48° from pointing at a bonded neighbour)", "series": ["Displacing W, bonded to 6 Se, in WSe2 (2H structure), as the kick's direction (indexed in hexagonal axes) changes", "Displacing an atom A, bonded to 6 X, in crystals AX2 of the 2H structure, with the kick's direction fixed (about 3° off [0 0 0 1], 48° from pointing at a bonded neighbour), as the crystal changes"], "method": "Born–Oppenheimer molecular dynamics in r²SCAN, in VASP (plane waves to 300 eV, the PAW files W_sv, Se, the Γ point alone, no spin, and Gaussian smearing of 0.1 eV), in a cell of 150 atoms at the lattice constants of r²SCAN+rVV10. One atom of the relaxed crystal is given the kick, and our own velocity Verlet integrator moves the atoms on VASP's forces. Friction on the half of the atoms that lie farthest from the kick stands in for the rest of the crystal. A trajectory ends once every atom is back on a site of its own element, though not necessarily its first one, or once the damage has stopped changing. What is left is then relaxed, and counts as damage if an atom is still out of place and the cell lies over 0.5 eV above the perfect one. The kick is raised in strides of 20%, or more while no atom gets far, and the first stride that leaves damage is halved. Where an atom first went over 1.8 bonds and came back, at under two thirds of the threshold, the kicks 9.5% on either side are tried too. In this direction the damage was watched three times as long as in others, since that of one kick had healed, or seemed to change, after the usual time. This is the bulk crystal, in which the next layer stops an atom that would leave a monolayer.", "limits": "The nuclei are classical and start at rest, with no thermal or zero-point motion, which would blur the threshold. The electrons stay in their lowest state without spin, so excited states and doping play no part. The cell as a whole is neutral, though a vacancy and an interstitial in it can take opposite charges. Damage counts as lasting if it's still there at the end, however small the barrier to its healing, so much of it may not survive at room temperature. A stronger kick doesn't always leave more damage, and a narrow window of damage can be missed between the kicks that were tried, or below them.", "tests_of_the_method": "The cell's size, the friction and the rules for ending a trajectory were tested without DFT, on 180 thresholds in eight classical models of Si, diamond, SiC, GaN, CdTe, quartz and MgO, against longer runs in cells of about 4,000 atoms with no friction, and with the damage relaxed in both. Of the thresholds for any damage, 60% were the same and 86% within 20%, but 8% differed by over a factor of 1.5, and those for a vacancy and an interstitial did about as well. In the same models a search in steps of 9.5% found a lower window of damage in a tenth of the cases, a median 30% lower. The PAW files' errors at short range are from two free atoms' energy in r²SCAN, in VASP at 400 eV, less that with all electrons, in PySCF. Of 24 relaxed vacancy–interstitial pairs that were drawn at random (in Al2O3, AlN, GaAs, Ge, MgO, Si3N4, SiC, SiGe, SiO2), and run for 0.5 ps at about 250 K, 24 lasted. ", "lab_check": "In crystals of this sort these thresholds haven't been checked against measurements. In oxides, the same method's least thresholds for O came out 60% and 72% under two measured ones.", "crystal_in_r²SCAN": {"name": "WSe2 (2H structure)", "axes_in_which_directions_are_indexed_Å": {"a": [3.305, 0.0, 0.0], "b": [-1.653, 2.863, 0.0], "c": [0.0, 0.0, 13.18]}, "volume_per_atom_Å³": 20.78, "masses_Da": {"W": 183.84, "Se": 78.97}, "shortest_distance_between_the_supercell's_images_Å": 15.8, "the_struck_atom's_bonds_Å": {"Se": [2.53, 2.53, 2.53, 2.53, 2.53, 2.53]}, "note": "The cell, and so its axes and volume, are r²SCAN+rVV10's.", "the_struck_atom's_Bader_charge": 1.09, "mean_Bader_charges": {"W": 1.09, "Se": -0.55}}, "direction": {"name": "about 3° off [0 0 0 1], 48° from pointing at a bonded neighbour", "unit_vector": [-0.038, 0.034, 0.999], "atoms_near_its_line": [{"element": "Se", "ahead_Å": 1.57, "aside_Å": 1.99}, {"element": "Se", "ahead_Å": 1.69, "aside_Å": 1.88}, {"element": "Se", "ahead_Å": 1.73, "aside_Å": 1.85}, {"element": "Se", "ahead_Å": 4.92, "aside_Å": 0.25}]}, "threshold_displacement_energy_in_r²SCAN": {"for_any_lasting_damage": {"eV": 23.7, "between_eV": [22.6, 24.8]}, "for_a_vacancy_and_an_interstitial": {"eV": 23.7, "between_eV": [22.6, 24.8]}, "about": "Each is the middle of the two kicks that it lies between. The second needs an empty site: one that is left over when as many sites as possible are each given an atom of their own, within 0.8 of their shortest bond, or 0.65 for an atom of another element that has a nearer site. The second is usually sought up to three times the first, or 153 eV. The first also counts switched bonds and swapped atoms, if they cost over 0.5 eV. Either counts damage among any of the crystal's elements, and not only the struck one."}, "kicks_tried_in_r²SCAN": [{"kick_eV": 6.91, "outcome": "no damage: the crystal healed", "farthest_move_of_the_struck_atom_Å": 0.85, "most_kinetic_energy_of_another_atom_eV": 0.9, "fs": 72, "steps": 14, "drift_in_energy_as_percent_of_the_kick": 0.5}, {"kick_eV": 11.9, "outcome": "no damage: the crystal healed", "farthest_move_of_the_struck_atom_Å": 1.28, "most_kinetic_energy_of_another_atom_eV": 1.6, "fs": 173, "steps": 30, "drift_in_energy_as_percent_of_the_kick": -0.1}, {"kick_eV": 17.2, "outcome": "no damage: the crystal healed", "farthest_move_of_the_struck_atom_Å": 2.97, "most_kinetic_energy_of_another_atom_eV": 2.3, "fs": 1232, "steps": 176, "drift_in_energy_as_percent_of_the_kick": -2.0}, {"kick_eV": 20.6, "outcome": "no damage: the crystal healed", "farthest_move_of_the_struck_atom_Å": 3.19, "most_kinetic_energy_of_another_atom_eV": 2.9, "fs": 934, "steps": 142, "drift_in_energy_as_percent_of_the_kick": 0.2}, {"kick_eV": 22.6, "outcome": "no damage: the crystal healed", "farthest_move_of_the_struck_atom_Å": 3.22, "most_kinetic_energy_of_another_atom_eV": 4.0, "fs": 915, "steps": 148, "drift_in_energy_as_percent_of_the_kick": -0.6}, {"kick_eV": 24.8, "outcome": "damage (empty sites: 1 W; atoms between sites or sharing one: 1 W)", "farthest_move_of_the_struck_atom_Å": 3.27, "most_kinetic_energy_of_another_atom_eV": 4.5, "stored_energy_eV": 8.15, "fs": 1543, "steps": 231, "drift_in_energy_as_percent_of_the_kick": -0.8}], "course_of_the_weakest_damaging_kick_in_r²SCAN": {"kick_eV": 24.8, "columns": ["fs", "the struck atom's distance from its site, Å", "its kinetic energy, eV", "the cell's potential energy, eV"], "rows": [[9.72, 0.49, 21.76, 2.97], [14.52, 0.71, 18.6, 5.77], [19.74, 0.93, 14.93, 8.33], [28.85, 1.25, 10.15, 9.5], [43.67, 1.69, 7.71, 9.44], [63.23, 2.26, 8.33, 12.77], [95.94, 3.1, 1.82, 18.01], [140.85, 3.27, 0.0, 14.36], [211.84, 3.05, 0.76, 18.64], [315.82, 2.69, 0.06, 17.72], [474.87, 2.29, 0.08, 15.25], [706.37, 2.02, 0.14, 14.16], [1055.85, 2.85, 0.06, 12.2]], "highest_potential_energy": {"eV": 18.64, "as_percent_of_the_kick": 75, "fs": 211.8, "the_struck_atom's_distance_from_its_site_Å": 3.05}, "most_kinetic_energy_of_another_atom": {"element": "Se", "eV": 4.52, "fs": 103.9}, "closest_approaches_Å": {"Se–Se": 2.45, "Se–W": 1.91, "W–W": 2.61}, "error_of_the_PAW_files_for_two_free_atoms_that_close_as_percent_of_the_kick": {"Se–W": -0.1}}, "what_it_leaves_in_r²SCAN": {"kick_eV": 24.8, "the_struck_atom_ends": "between sites, 2.5 Å from its start", "empty_sites": [{"element": "W", "from_the_struck_atom's_site_Å": 0.0}], "atoms_out_of_place": 1, "those_atoms": [{"atom": "the struck W (number 0)", "moved_Å": 2.49, "nearest_site": "Se", "from_that_site_Å": 2.08, "from_the_nearest_empty_site_or_its_periodic_image_Å": 2.49, "neighbours_Å": [["Se", 2.33], ["Se", 2.33], ["Se", 2.33], ["Se", 2.47]]}], "atoms_that_took_a_like_atom's_site": 0, "stored_energy_eV": 8.15, "stored_as_percent_of_the_kick": 33}, "energies_by_method": {"about": "Single points in VASP, without spin, on the r²SCAN structures from the kick of 24.8 eV, each less the perfect cell's energy in the same method. They show how far the methods agree on the energies behind the threshold, and aren't thresholds themselves.", "potential_energy_of_its_highest_frame": {"r²SCAN": {"eV": 18.64}, "PBEsol": {"eV": 17.4, "percent_over_r²SCAN": -6.7}, "RPBE": {"eV": 17.99, "percent_over_r²SCAN": -3.5}, "HSE06": {"eV": 19.23, "percent_over_r²SCAN": 3.2}, "with_other_settings": {"r²SCAN on four k-points": {"eV": 18.69, "percent_over_r²SCAN": 0.3}}, "the_methods_agree_on_its_sign": true}, "energy_stored_in_the_relaxed_damage": {"r²SCAN": {"eV": 8.15}, "PBEsol": {"eV": 7.94, "percent_over_r²SCAN": -2.7}, "RPBE": {"eV": 8.11, "percent_over_r²SCAN": -0.6}, "HSE06": {"eV": 8.95, "percent_over_r²SCAN": 9.8}, "with_other_settings": {"r²SCAN on four k-points": {"eV": 8.13, "percent_over_r²SCAN": -0.3}}, "the_methods_agree_on_its_sign": true}, "spin": "In r²SCAN, from parallel moments on the atoms around the damage, spin lowers its energy by 0.04 eV (1%), with a net moment of 0.0 μB."}, "projectiles_from_r²SCAN's_threshold_for_any_damage": {"about": "The least energy with which each could hand a free atom of this element 23.7 eV, in one head-on collision. These aren't a real ion's thresholds: it loses energy on its way in and pushes on several atoms at once, but in a compound can hand on more by way of another element's atom.", "ions_eV": {"H": 1090.0, "He": 284.0, "B": 113.0, "F": 69.8, "Ar": 40.4, "As": 28.8, "Xe": 24.4}, "electron_keV": 1000.0}, "structures": {"about": "Lengths are in Å, positions are Cartesian, and atoms are counted from 0.", "primitive_cell": {"symbols": ["W", "W", "Se", "Se", "Se", "Se"], "cell": [[3.3054, 0.0, 0.0], [-1.6527, 2.8625, 0.0], [0.0, 0.0, 13.1797]], "positions": [[0.0, 1.9084, 3.2949], [1.6527, 0.9542, 9.8848], [0.0, 1.9084, 8.2177], [1.6527, 0.9542, 4.962], [1.6527, 0.9542, 1.6278], [0.0, 1.9084, 11.5519]]}, "struck_atom_of_the_primitive_cell": 0, "supercell_in_primitive_vectors": [[3, 2, -1], [2, 3, 1], [5, 0, 0]], "struck_atom_of_the_supercell": {"number": 0, "starts_at": [0.0, 1.909, 3.295]}, "supercell_after_the_kick_of_24.8_eV": {"symbols": ["W", "W", "Se", "Se", "Se", "Se", "W", "W", "Se", "Se", "Se", "Se", "W", "W", "Se", "Se", "Se", "Se", "W", "W", "Se", "Se", "Se", "Se", "W", "W", "Se", "Se", "Se", "Se", "W", "W", "Se", "Se", "Se", "Se", "W", "W", "Se", "Se", "Se", "Se", "W", "W", "Se", "Se", "Se", "Se", "W", "W", "Se", "Se", "Se", "Se", "W", "W", "Se", "Se", "Se", "Se", "W", "W", "Se", "Se", "Se", "Se", "W", "W", "Se", "Se", "Se", "Se", "W", "W", "Se", "Se", "Se", "Se", "W", "W", "Se", "Se", "Se", "Se", "W", "W", "Se", "Se", "Se", "Se", "W", "W", "Se", "Se", "Se", "Se", "W", "W", "Se", "Se", "Se", "Se", "W", "W", "Se", "Se", "Se", "Se", "W", "W", "Se", "Se", "Se", "Se", "W", "W", "Se", "Se", "Se", "Se", "W", "W", "Se", "Se", "Se", "Se", "W", "W", "Se", "Se", "Se", "Se", "W", "W", "Se", "Se", "Se", "Se", "W", "W", "Se", "Se", "Se", "Se", "W", "W", "Se", "Se", "Se", "Se"], "cell": [[6.6108, 5.7251, -13.1797], [1.6527, 8.5876, 13.1797], [16.5269, 0.0, 0.0]], "positions": [[0.01, 1.91, 5.79], [1.69, 0.94, 9.89], [0.0, 1.92, 8.26], [1.94, 0.78, 5.14], [1.56, 0.99, 1.81], [0.0, 1.91, 11.51], [3.37, 1.91, 3.28], [4.96, 0.96, 9.89], [3.32, 1.92, 8.22], [5.02, 0.94, 4.95], [4.96, 0.95, 1.61], [3.31, 1.91, 11.56], [1.69, 4.82, 3.29], [3.3, 3.82, 9.89], [1.66, 4.79, 8.23], [3.34, 3.83, 4.95], [3.29, 3.8, 1.63], [1.65, 4.78, 11.56], [6.62, 1.91, 3.26], [8.26, 0.95, 9.89], [6.61, 1.91, 8.22], [8.27, 0.95, 4.93], [8.26, 0.95, 1.6], [6.61, 1.91, 11.55], [4.97, 4.77, 3.27], [6.61, 3.82, 9.89], [4.96, 4.77, 8.23], [6.62, 3.82, 4.93], [6.61, 3.81, 1.59], [4.96, 4.77, 11.55], [3.32, 7.64, 3.26], [4.95, 6.69, 9.89], [3.3, 7.64, 8.23], [4.97, 6.68, 4.93], [4.96, 6.67, 1.59], [3.31, 7.64, 11.56], [9.91, 1.9, 3.26], [11.56, 0.95, 9.89], [9.91, 1.91, 8.22], [11.52, 0.94, 4.94], [11.56, 0.95, 1.6], [9.91, 1.91, 11.55], [8.27, 4.76, 3.26], [9.91, 3.82, 9.89], [8.26, 4.77, 8.22], [9.91, 3.82, 4.93], [9.92, 3.81, 1.59], [8.26, 4.78, 11.55], [6.61, 7.63, 3.26], [8.26, 6.68, 9.88], [6.61, 7.64, 8.22], [8.27, 6.67, 4.92], [8.27, 6.67, 1.59], [6.61, 7.64, 11.55], [4.95, 10.48, 3.26], [6.6, 9.54, 9.89], [4.95, 10.49, 8.22], [6.61, 9.53, 4.92], [6.62, 9.53, 1.59], [4.95, 10.5, 11.56], [13.15, 1.91, 3.26], [14.84, 0.94, 9.88], [13.2, 1.91, 8.22], [14.62, 0.8, 5.08], [14.94, 0.98, 1.77], [13.21, 1.91, 11.56], [11.56, 4.77, 3.27], [13.22, 3.82, 9.89], [11.57, 4.77, 8.22], [13.2, 3.82, 4.94], [13.24, 3.81, 1.62], [11.56, 4.77, 11.55], [9.92, 7.63, 3.26], [11.57, 6.68, 9.89], [9.91, 7.64, 8.22], [11.56, 6.68, 4.93], [11.57, 6.67, 1.59], [9.91, 7.63, 11.55], [8.27, 10.48, 3.26], [9.92, 9.54, 9.89], [8.26, 10.5, 8.22], [9.92, 9.53, 4.93], [9.92, 9.53, 1.59], [8.26, 10.5, 11.55], [6.59, 13.28, 3.26], [8.26, 12.41, 9.89], [6.6, 13.34, 8.22], [8.26, 12.37, 4.94], [8.27, 12.41, 1.61], [6.6, 13.36, 11.56], [14.84, 4.82, 3.28], [16.53, 3.86, 9.89], [14.86, 4.79, 8.23], [16.53, 4.16, 5.17], [16.53, 3.71, 1.83], [14.87, 4.78, 11.56], [13.22, 7.64, 3.26], [14.87, 6.69, 9.89], [13.22, 7.64, 8.22], [14.85, 6.73, 4.95], [14.88, 6.68, 1.61], [13.22, 7.64, 11.55], [11.58, 10.48, 3.26], [13.22, 9.55, 9.89], [11.57, 10.49, 8.22], [13.22, 9.54, 4.93], [13.23, 9.54, 1.6], [11.57, 10.5, 11.55], [9.94, 13.29, 3.27], [11.57, 12.4, 9.89], [9.92, 13.34, 8.22], [11.6, 12.35, 4.95], [11.58, 12.4, 1.6], [9.92, 13.36, 11.56], [16.53, 7.64, 3.28], [18.18, 6.69, 9.89], [16.53, 7.64, 8.23], [18.21, 6.73, 4.95], [18.18, 6.68, 1.61], [16.53, 7.64, 11.56], [14.88, 10.49, 3.27], [16.53, 9.55, 9.89], [14.88, 10.5, 8.22], [16.53, 9.55, 4.94], [16.53, 9.54, 1.61], [14.88, 10.5, 11.56], [13.23, 13.35, 3.28], [14.88, 12.4, 9.89], [13.23, 13.36, 8.22], [14.88, 12.4, 4.93], [14.88, 12.4, 1.61], [13.22, 13.36, 11.55], [18.18, 10.49, 3.27], [19.83, 9.55, 9.89], [18.18, 10.5, 8.22], [19.84, 9.54, 4.93], [19.83, 9.54, 1.59], [18.18, 10.5, 11.56], [16.53, 13.35, 3.27], [18.18, 12.4, 9.89], [16.53, 13.36, 8.22], [18.18, 12.4, 4.93], [18.18, 12.4, 1.6], [16.53, 13.36, 11.56], [19.83, 13.35, 3.27], [21.48, 12.4, 9.89], [19.83, 13.36, 8.22], [21.46, 12.35, 4.94], [21.48, 12.39, 1.59], [19.82, 13.36, 11.56]]}}, "run_times": ["r²SCAN+rVV10 relaxation of the crystal's own cell in VASP (6 atoms): 767 s on 16 vCPUs (AMD EPYC).", "r²SCAN relaxation in VASP (150 atoms): 704 s on 32 vCPUs (AMD EPYC).", "a leg of a r²SCAN trajectory in VASP, 11 runs (150 atoms): 804 to 7,305 s each on 32 vCPUs (AMD EPYC, Intel Xeon).", "r²SCAN relaxation after a trajectory, in VASP (150 atoms): 817 s on 32 vCPUs (Intel Xeon).", "single points in VASP (r²SCAN, PBEsol, RPBE), 3 runs (150 atoms): 168 to 1,021 s each on 32 vCPUs (AMD EPYC).", "single point in VASP (r²SCAN), 4 runs (150 atoms): 546 to 2,499 s each on 32 vCPUs (AMD EPYC, Intel Xeon).", "single points in VASP (r²SCAN, HSE06), 3 runs (150 atoms): 1,872 to 3,413 s each on 32 vCPUs (AMD EPYC, Intel Xeon).", "r²SCAN single point in VASP, with Bader's charges by critic2 (150 atoms): 245 s on 32 vCPUs (AMD EPYC)."]}